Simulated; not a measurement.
{"formula": "CsAmCl6", "space_group": "R-3m", "property": "relaxed structure and formation energy", "method": {"name": "r²SCAN+rVV10", "program": "dft", "known_error": "On compounds of Pa to Cm in our tests, with or without rVV10, it missed over 50 measured formation enthalpies by 0.07 to 0.08 eV per atom and 147 volumes by 2.2% on average."}, "notes": ["DFT took every step of the relaxation. No distortion of lower symmetry was looked for, except any that an order of spins or orbitals brings, so the crystal may be unstable against one.", "The values with spin–orbit coupling rest on a further run, with no atom moved and the spins started along c. All the others leave it out. With Pa to Cm we haven't tested the coupling's effect on the formation energy against measurement, and it can differ much between functionals and between programs.", "The hull is built from a list of measured and predicted phases of these elements, in the same method. Most of those were relaxed by a learned potential and then loosely by DFT, which in a few left the potential's cell as it was.", "In our tests the cohesive energies of Th to Cm missed by up to 1 eV per atom.", "The density takes Am's mass number as 243.", "The formation energy is relative to bcc Cs, double hcp Am (antiferromagnetic in r²SCAN+rVV10, unlike the real metal) and Cl₂ molecules.", "Rough estimates, from structures that learned potentials relaxed, put some other structures of this formula higher, and DFT didn't calculate them.", "Nearly all the compounds of Am from which the hull is built are copies of like elements' compounds, so a missing competing phase is likelier than usual.", "A partly filled 5f shell has several states in r²SCAN, and a calculation can end in one that is up to 0.1 eV per atom above the lowest, with another gap and another ranking of the magnetic orders. In our tests against measurement, r²SCAN bound trivalent americium too weakly, by about 0.8 eV for each Am atom, and tetravalent by 0.4. So it can make americium divalent where it really isn't.", "The moments on americium are the spins alone, without the orbital moment, which opposes the spin and is usually as large or larger. The real moments on americium, and their order, may be quite different, or they may vanish.", "Americium has no stable isotope, so this crystal is radioactive.", "Its gap is called direct or indirect in the zone of the magnetic cell, which is twice as large as the crystal's primitive cell and folds its bands. r²SCAN puts the filled 5f levels of americium too high and the empty ones too low, so the real gap may be much wider than r²SCAN's, as it was by 1.5 to 2 eV in our tests of three dioxides.", "r²SCAN+rVV10 can choose the wrong magnetic order, or give one to a crystal that really has none."], "structure": {"cell": {"a": 9.807, "c": 9.006}, "sites": [["Cs", "3a", 0, 0, 0], ["Am", "3b", 0, 0, 0.5], ["Cl", "18h", 0.1199, 0.8801, 0.6642]], "relaxed_in": "r²SCAN+rVV10", "before_relaxation": {"source": "a guess, made by putting other elements into another crystal's structure, with its cell estimated from like compounds, by learned potentials and a fit to DFT's volumes", "left_out_as_compressed": true, "compared_with": "the relaxed cell, which is over 3% larger"}}, "values": {"formation_energy_eV_per_atom": -1.8, "energy_above_hull_meV_per_atom": 88, "cohesive_energy_eV_per_atom": 3.21, "band_gap_eV": 0.66, "gap_is_direct": false, "least_direct_gap_eV": 0.67, "density_g_per_cm3": 3.91, "volume_Å3_per_atom": 31.26, "magnetic_order": "antiferromagnetic", "kind_of_order_is_decided_in_this_method": true, "net_moment_μB_per_formula_unit": 0.0, "formation_energy_with_spin_orbit_eV_per_atom": -1.857, "band_gap_with_spin_orbit_eV": 0.68, "dimensions_of_bonding": 3, "is_polar": false, "nearest_neighbours_Å": {"Am–Cl": 2.52, "Cs–Cl": 3.63}, "neighbours": {"Cs": "12 Cl (6 at 3.63 and 6 at 3.65 Å)", "Am": "6 Cl at 2.52 Å [AmCl₆ octahedron]", "Cl": "1 Am at 2.52 Å and 2 Cs at 3.63 and 3.65 Å"}, "lowest_mixture_of_other_formulas": [{"formula": "CsAm2Cl7", "space_group": "Pnma", "share_of_atoms": 0.417, "formation_energy_eV_per_atom": -2.43, "structure_is_by_analogy": true}, {"formula": "Cs2AmCl6", "space_group": "P6_3mc", "share_of_atoms": 0.375, "formation_energy_eV_per_atom": -2.219, "structure_is_by_analogy": true}, {"formula": "Cl2", "space_group": "Cmce", "share_of_atoms": 0.208, "formation_energy_eV_per_atom": -0.207, "structure_is_from": "the Materials Project"}], "energy_above_that_mixture_meV_per_atom": 88}, "notes_on_the_results": {"notes": ["The relaxed crystal is itself among the listed phases, one built by analogy with a form of CsUCl₆.", "Spin–orbit coupling changes the gap by at most a third, and on average narrows the direct gaps by under a third of the least one, so the bands are taken not to be inverted by it."]}, "run_times": {"relaxation_and_ground_state": ["r²SCAN+rVV10 single point, 5 runs (8 atoms, spin-polarised): from 40 s (100 k-points, light settings) to 87 s (160 k-points) on 4 vCPUs (Intel Xeon), summing to 4.7 min.", "r²SCAN+rVV10 single point, 5 runs (16 atoms, spin-polarised): from 18 s (64 k-points, light settings) to 53 s (80 k-points) on 16 vCPUs (Intel Xeon), summing to 3.0 min.", "r²SCAN+rVV10 relaxation (8 atoms, 100 k-points, spin-polarised, 6 steps): 71 s on 16 vCPUs (Intel Xeon).", "r²SCAN+rVV10 single point with band energies, 3 runs (16 atoms, spin-polarised): from 29 s (24 k-points, bands at 10 k-points) to 77 s (80 k-points, bands at 101 k-points) on 16 vCPUs (Intel Xeon), summing to 2.8 min.", "r²SCAN+rVV10+SOC single point with band energies, 2 runs (16 atoms, 24 k-points): 4.3 min (bands at 10 k-points) and 27 min (with a search for the band edges over many further k-points) on 16 vCPUs (Intel Xeon).", "Together these used 10 vCPU-hours."]}}